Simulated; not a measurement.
{"formula": "HfNiRh4Zn2", "space_group": "P4/mmm", "property": "magnetic moments under pressure", "method": {"name": "r²SCAN, from cells of slightly less and more volume with the shape and atoms relaxed, at 0 K", "program": "dft", "known_error": "In our tests of r²SCAN on three strongly magnetic metals, the net moment's fall with pressure was within 12% of the measured one in two of them, but three times too small in YFe₂, and in 29 crystals whose d ln m/d ln V was 1 or more, another meta-GGA found no magnetic order in half, and typically differed by a factor of two in the rest."}, "notes": ["The values leave out spin–orbit coupling.", "The remaining notes are on the crystal's structure and ground state.", "r²SCAN can give a metal moments that are too large, or that the real one lacks, and can choose the wrong order."], "structure": {"cell": {"a": 4.285, "c": 6.092}, "sites": [["Hf", "1a", 0, 0, 0], ["Ni", "1d", 0.5, 0.5, 0.5], ["Rh", "4i", 0, 0.5, 0.2641], ["Zn", "1b", 0, 0, 0.5], ["Zn", "1c", 0.5, 0.5, 0]], "relaxed_in": "r²SCAN", "starting_structure": "a calculated one from the Open Quantum Materials Database"}, "values": {"log_moment_slope_with_log_volume": 0.68, "hydrostatic_bulk_modulus_GPa": 205}, "ground_state": {"method": "r²SCAN", "program": "dft", "energy_above_hull_meV_per_atom": 46, "magnetic_order": "ferromagnetic"}, "notes_on_the_results": {"notes": ["With 2% less and more volume (steps of 0.02 in ln V), and the shape and atoms relaxed, in the same magnetic order, the pressure changes by +4.29 and −3.90 GPa, which is a bulk modulus of 205 GPa. Each 1% of volume changes a by 0.34% and c by 0.32%.", "The integral of the spin density's size, which is 0.38 μB per atom, changes by −1.36% when squeezed and by +1.37% when stretched, so d ln m/d ln V is 0.68. The net moment changes by −0.008 and +0.008 μB per formula unit."]}, "run_times": {"this_property": ["r²SCAN relaxation in a fixed cell, 5 runs (8 atoms, 768 k-points, spin-polarised): from 10 s (2 steps) to 30 s (3 steps) on 16 vCPUs, summing to 80 s."]}}